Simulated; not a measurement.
{"formula": "YSc2Pd9", "space_group": "P4/mmm", "property": "Bader charges", "method": {"name": "r²SCAN, with Bader's analysis of the density", "program": "our DFT code", "known_error": "In our tests on over 100 crystals, our DFT code's and VASP's mean charges of an element differed by 0.01 e in the median, and by about 0.3 e at most, in perchlorates, where our DFT code's match a calculation with all the electrons."}, "notes": ["Sites are numbered by element in the order of the structure's list, and are given only where an element's atoms differ by 0.05 e or more.", "A Bader charge is not an oxidation state: in a salt it's usually smaller, and in an alloy it also counts how the atoms share the space.", "Our own script averages the atoms' charges, and gives any maximum of the density on a bond between two like atoms of a non-metal or metalloid to those atoms.", "Electrons between the atoms, as in an electride, count as an atom's unless the density has a maximum there."], "values": {"mean_charges_e": {"Y": 1.73, "Sc": 1.67, "Pd": -0.56}, "charges_of_unlike_sites_e": {"Pd1": -0.61, "Pd2": -0.57, "Pd3": -0.53, "Pd4": -0.56}, "mean_basin_volumes_Å3": {"Y": 13.1, "Sc": 9.9, "Pd": 17.9}}, "structure": {"cell": {"a": 4.023, "c": 12.002}, "sites": [["Y", "1a", 0, 0, 0], ["Sc", "2g", 0, 0, 0.3373], ["Pd", "1c", 0.5, 0.5, 0], ["Pd", "2e", 0, 0.5, 0.5], ["Pd", "2h", 0.5, 0.5, 0.3368], ["Pd", "4i", 0, 0.5, 0.1749]], "relaxed_in": "r²SCAN", "starting_structure": "a calculated one from the Alexandria database"}, "ground_state": {"method": "r²SCAN", "program": "our DFT code", "energy_above_hull_meV_per_atom": 4, "magnetic_order": "none"}, "run_times": {"this_property": ["Our DFT code, r²SCAN single point with Bader charges (12 atoms, 432 k-points): 28 s on 4 vCPUs (AMD EPYC)."]}}